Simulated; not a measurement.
{"formula": "Cu3Ga3Te4Se2", "space_group": "C2", "property": "point defect", "of": {"defect": "Cu vacancy", "site": ["Cu", "4c", 0.0363, 0, 0.2854]}, "method": {"name": "r²SCAN+rVV10 supercell at one k-point, searched from several starting structures in PBEsol, corrected for its size, and set against HSE06's band edges", "program": "VASP 6.6.1, with our DFT code for the band edges and the permittivity, and pydefect 0.10.1 for the correction", "known_error": "This sort of defect wasn't checked systematically, but donors' levels deeper than 0.1 eV were 0.4 eV from measured ones on average, and anion vacancies' 0.6 eV; formation energies were 0.5 eV off for Schottky and Frenkel pairs, nearly all in halides, and a like calculation of neutral oxygen vacancies was 0.8 eV off."}, "notes": ["The remaining notes are on the crystal's structure and ground state.", "r²SCAN+rVV10 puts Cu's and Ag's filled d levels too high, so such a compound's gap is typically 0.6 to 1.1 eV too narrow, and can close.", "With spin–orbit coupling a gap in r²SCAN+rVV10 is usually too narrow, so it needn't be nearer the real one than the gap without."], "caution": "The crystal's structure or ground state is in some doubt; see the notes after the results.", "values": {"host_band_gap_eV": 1.31, "stable_charges": [0, -1], "transition_levels": [{"charges": "0/-1", "above_valence_band_eV": 0.03, "below_conduction_band_eV": 1.28, "kind": "shallow acceptor"}], "formation_energy_with_fermi_level_at_valence_band_top_eV": {"0": 0.34, "-1": 0.37}, "formation_energy_with_fermi_level_in_mid_gap_eV": -0.28, "growth_for_these_energies": {"favours_the_defect": "most", "chemical_potentials_from_elements_at_0_K_eV": {"Cu": -0.26}, "in_equilibrium_with": ["the phases into which the crystal would decompose, in its place", "elemental Te", "solid CuGaSe₂ from the Materials Project", "solid CuGaTe₂ from the Materials Project", "solid Ga₂TeSe₂ from the Materials Project"]}, "opposite_growth": {"chemical_potentials_from_elements_at_0_K_eV": {"Cu": 0.0}, "in_equilibrium_with": ["the phases into which the crystal would decompose, in its place", "elemental Cu"], "adds_to_formation_energy_eV": 0.26}}, "structure": {"cell": {"a": 35.382, "b": 5.875, "c": 5.86, "beta": 99.27}, "sites": [["Cu", "4c", 0.0363, 0, 0.2854], ["Cu", "4c", 0.1253, 0.5145, 0.3844], ["Cu", "4c", 0.2057, 0.5201, 0.9399], ["Ga", "4c", 0.0385, 0.498, 0.7887], ["Ga", "4c", 0.1246, 0.9961, 0.865], ["Ga", "4c", 0.2066, 0.9907, 0.4686], ["Te", "4c", 0.0812, 0.2501, 0.5629], ["Te", "4c", 0.0811, 0.7529, 0.0913], ["Te", "4c", 0.1663, 0.2633, 0.1652], ["Te", "4c", 0.2499, 0.2538, 0.7637], ["Se", "2a", 0, 0.2501, 0], ["Se", "2b", 0, 0.7478, 0.5], ["Se", "4c", 0.1649, 0.7494, 0.6637]], "relaxed_in": "r²SCAN+rVV10", "starting_structure": "a calculated one from the Materials Project"}, "ground_state": {"method": "r²SCAN+rVV10", "program": "our DFT code", "energy_above_hull_meV_per_atom": 17, "magnetic_order": "none"}, "notes_on_the_results": {"notes": ["Charges from +1 to −1 were calculated, in a supercell of 96 atoms whose images lie 11.7 Å apart. There, at one mean-value k-point, away from Γ, VASP relaxed eight defect structures with PBEsol, and then, with r²SCAN+rVV10, the best at each charge that the defect held. A relaxation stops, often at its first step in the second functional, once it is predicted to gain under 4 meV more in the first or 8 meV in the second, and that gain is counted. One that runs out of steps may have up to 50 meV left. The size correction (after Kumagai and Oba) uses a static permittivity of 12.6 to 13.5 by axis. Of three sites it is on the one that is lowest at a charge of −1, by 0.04 and 0.06 eV in PBEsol. Its other charges were started only there, and on another site its levels may differ.", "Aligned by the mean electrostatic potential, HSE06's valence-band top lies 0.45 eV below r²SCAN+rVV10's, and its conduction-band bottom 0.22 eV above r²SCAN+rVV10's, whose gap is 0.64 eV with the supercell's settings. These values leave out spin–orbit coupling, which narrows the ground state's gap by 0.13 eV. Unless it is said below, a deep level stays put while those edges move, so its depth changes by that edge's shift.", "The level (0/−1) is shallow: no deeper state of its hole was found by a search that began in PBEsol, and a hydrogen-like model with a calculated band mass of 0.36 free-electron masses binds it by roughly 0.029 eV.", "At a charge of −1, its 2 nearest Se (at first 2.44 Å away) move by under 0.05 Å on average, and its 2 nearest Te (at first 2.55 Å away) move about 0.2 Å inwards.", "These energies put the crystal 17 meV per atom above its competing phases of other formulas, which is within the functional's error, so it is taken as level with them, which narrows the chemical potentials' range or fixes them.", "With the Fermi level less than 0.94 eV below the conduction-band bottom its energy is below zero, so it would form until it had pushed the Fermi level back.", "The remaining notes are on the crystal's structure and ground state.", "The ground state's band edges weren't searched for again with spin–orbit coupling, so its gap with that may be too wide."]}, "run_times": {"this_property": ["Our DFT code, r²SCAN single point (24 atoms, 20 k-points): 29 s on 4 vCPUs (AMD EPYC 9R45).", "Our DFT code, r²SCAN single point (24 atoms, 80 k-points): 26 s on 16 vCPUs (AMD EPYC).", "Our DFT code, r²SCAN single point with band energies, 3 runs (24 atoms): from 54 s (35 k-points, bands at 4 k-points) to 5.1 min (42 k-points, bands at 62 k-points) on 4 vCPUs (Intel Xeon), summing to 7.1 min.", "Our DFT code, HSE06 single point with band energies (24 atoms, 25 k-points, bands at 1 k-point): 7.7 min on 32 vCPUs (Intel Xeon).", "Our DFT code, r²SCAN DFPT Γ-point phonons, permittivity and Born charges with their ground state (24 atoms, 80 k-points, further k-points of its own for the field's response): 12 min on 16 vCPUs (AMD EPYC).", "pydefect, finite-size charge corrections, 7 runs: 2 to 4 s each on 4 vCPUs (Intel Xeon), summing to 17 s.", "Its runs, timed or not, include those on the perfect crystal, and any on an element, but not those behind its hull of competing phases."]}}